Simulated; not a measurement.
{"formula": "KNaTlI3", "space_group": "P2_1/m", "property": "relaxed structure and formation energy", "method": {"name": "r²SCAN+rVV10", "program": "our DFT code"}, "notes": ["A learned potential took the relaxation's first steps, and DFT finished it. No distortion of lower symmetry was looked for, except any that an order of spins or orbitals brings, so the crystal may be unstable against one.", "The values with spin–orbit coupling rest on a further run, with no atom moved. All the others leave it out. In our tests on six compounds, our DFT code and VASP differed by 0.01 eV per atom on average in the coupling's effect on the formation energy.", "The hull is built from a list of measured and predicted phases of these elements, in the same method. Most of those were relaxed by a learned potential and then loosely by DFT, which in a few left the potential's cell as it was.", "Without spin–orbit coupling, which lowers free atoms of Tl, Pb, Bi and Po, the cohesive energy is too high.", "A label such as I1 counts that element's sites, in the structure's order.", "The formation energy is relative to bcc K, bcc Na, hcp Tl and solid I₂.", "Our list of phases has no other structure of this formula, so none was compared.", "Without spin–orbit coupling, the gap in r²SCAN+rVV10 of a halide of Tl or Pb is typically about 10% too narrow.", "With spin–orbit coupling a gap in r²SCAN+rVV10 is usually too narrow, so it needn't be nearer the real one than the gap without."], "caution": "Some of these results are doubtful; see the notes after them.", "values": {"formation_energy_eV_per_atom": -1.222, "energy_above_hull_meV_per_atom": 74, "cohesive_energy_eV_per_atom": 2.68, "band_gap_eV": 2.94, "gap_is_direct": false, "least_direct_gap_eV": 3.08, "density_g_per_cm3": 4.49, "volume_Å3_per_atom": 39.9, "magnetic_order": "none", "formation_energy_with_spin_orbit_eV_per_atom": -1.187, "band_gap_with_spin_orbit_eV": 2.59, "least_direct_gap_with_spin_orbit_eV": 2.71, "dimensions_of_bonding": 3, "is_polar": false, "nearest_neighbours_Å": {"Na–I": 3.04, "Tl–I": 3.35, "K–I": 3.53}, "neighbours": {"K": "7 I (2 at 3.53, 3 at 3.67 and 2 at 3.79 Å)", "Na": "5 I at 3.04 to 3.30 Å and 2 Tl at 3.76 Å [NaI₅ trigonal bipyramid]", "Tl": "6 I (5 at 3.35 to 3.50 and 1 at 4.00 Å), 2 Na at 3.76 Å and 2 Tl at 3.93 Å [1 more I at 4.70 Å]", "I1": "1 Na at 3.09 Å, 2 Tl at 3.43 Å and 3 K at 3.67 Å", "I2": "1 Na at 3.30 Å, 3 Tl (1 at 3.35 and 2 at 3.50 Å) and 2 K at 3.53 Å", "I3": "3 Na (2 at 3.04 and 1 at 3.18 Å), 2 K at 3.79 Å and 1 Tl at 4.00 Å"}, "lowest_mixture_of_other_formulas": [{"formula": "KI", "space_group": "Fm-3m", "share_of_atoms": 0.333, "formation_energy_eV_per_atom": -1.693, "structure_is_from": "the Materials Project"}, {"formula": "NaI", "space_group": "Fm-3m", "share_of_atoms": 0.333, "formation_energy_eV_per_atom": -1.472, "structure_is_from": "the Materials Project"}, {"formula": "TlI", "space_group": "Cmcm", "share_of_atoms": 0.333, "formation_energy_eV_per_atom": -0.724, "structure_is_from": "the Materials Project"}], "energy_above_that_mixture_meV_per_atom": 74}, "structure": {"cell": {"a": 9.006, "b": 5.149, "c": 10.967, "beta": 109.73}, "sites": [["K", "2e", 0.1992, 0.25, 0.2444], ["Na", "2e", 0.1644, 0.25, 0.6313], ["Tl", "2e", 0.6491, 0.25, 0.1121], ["I", "2e", 0.1016, 0.25, 0.8918], ["I", "2e", 0.5482, 0.25, 0.7887], ["I", "2e", 0.7912, 0.25, 0.499]], "relaxed_in": "r²SCAN+rVV10", "before_relaxation": {"source": "a calculated one from the Alexandria database", "space_group": "P2_1/m", "cell": {"a": 10.225, "b": 4.962, "c": 11.335, "beta": 99.79}, "sites": [["K", "2e", 0.1709, 0.25, 0.1956], ["Na", "2e", 0.1119, 0.25, 0.6022], ["Tl", "2e", 0.6508, 0.25, 0.1466], ["I", "2e", 0.0982, 0.25, 0.8671], ["I", "2e", 0.59, 0.25, 0.849], ["I", "2e", 0.8026, 0.25, 0.5218]]}}, "notes_on_the_results": {"notes": ["The crystal's relaxation moved far from the starting structure.", "Through its 5 I, Na shares faces with 2 Tl, edges with 2 Na, and corners with 2 Na (Na–I–Na 116°) and 2 Tl. Through its 6 I, Tl shares faces with 2 Na, edges with 4 Tl, and corners with 2 Na. That count leaves out K.", "No moments survive from a start with parallel spins.", "The band gap is indirect, from a point near k = (0.03, 0.25, −0.47) to the zone-boundary point k = (0, 0, 0.5). The least direct gap lies at a point near k = (0.31, 0, −0.5). Here k is in the reciprocal axes of the conventional cell."], "on_the_method": {"known_error": "On compounds with a large volume per atom in our tests, it missed measured formation enthalpies by 0.06 eV per atom and volumes by 1.7% on average. Its competing phases and elements may have used any of our builds. Put on one zero, their energies agreed within 0.13 meV per atom in nine of ten, but about one magnetic run in fifty ended in another state."}}, "run_times": {"relaxation_and_ground_state": ["The learned potential PET-MAD, first guess at the structure, which DFT may not use (12 atoms): 13 s on 4 vCPUs (AMD EPYC).", "Our DFT code, r²SCAN+rVV10 single point, 2 runs (12 atoms): 10 s (12 k-points) and 30 s (24 k-points, spin-polarised) on 4 vCPUs (Intel Xeon).", "Our DFT code, r²SCAN+rVV10 relaxation, 3 runs (12 atoms): from 5 s (24 k-points, 2 steps) to 61 s (24 k-points, 14 steps) on 16 vCPUs (Intel Xeon), summing to 79 s.", "Our DFT code, r²SCAN+rVV10 single point with band energies, 3 runs (12 atoms, 24 k-points): from 8 s (bands at 38 k-points) to 51 s (bands at 35 k-points) on 16 vCPUs (Intel Xeon), summing to 75 s.", "Our DFT code, r²SCAN+rVV10 single point with band energies (12 atoms, 24 k-points, bands at 15 k-points): 24 s on 4 vCPUs (Intel Xeon).", "Our DFT code, r²SCAN+rVV10+SOC single point with band energies, 2 runs (12 atoms, 12 k-points): 17 s (bands at 13 k-points) and 29 s (with a search for the band edges over many further k-points) on 16 vCPUs (Intel Xeon).", "Together these used 58 vCPU-minutes."]}}